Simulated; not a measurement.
{"formula": "BaNiPuS4", "space_group": "P-1", "property": "effective masses", "method": {"name": "r²SCAN without spin–orbit coupling or phonons, as the bare bands' conductivity masses, averaged over each edge's carriers at 300 K", "program": "The DFT code and BoltzTraP2 26.3.1"}, "notes": ["A carrier's mass is the harmonic mean over directions.", "The distance to the next band is the least at one k-point, among the states within 0.1 eV of the edge.", "The moments are held in their order, which a real crystal may have lost at 300 K. Another order, even of nearly the same energy, can halve or double a heavy mass.", "In reality an actinide's 5f bands are much changed by spin–orbit coupling and by correlation, which are left out, so the figures for any edge that is made of them are only a rough guide.", "The remaining notes are on the crystal's structure and ground state.", "A partly filled 5f shell has several states in r²SCAN, and a calculation can end in one that is up to 0.1 eV per atom above the lowest, with another gap and another ranking of the magnetic orders. An order of the 5f electrons can distort a crystal far more here than it really does: in our tests it strained a cubic one by 3.5%.", "r²SCAN puts the filled 5f levels of plutonium too high and the empty ones too low, so the real gap may be much wider than r²SCAN's.", "r²SCAN can choose the wrong magnetic order, or give one to a crystal that really has none."], "caution": "Some of these results are doubtful; see the notes after them.", "structure": {"cell": {"a": 6.336, "b": 6.504, "c": 8.485, "alpha": 71.5, "beta": 89.16, "gamma": 85.39}, "sites": [["Ba", "2i", 0.25, 0.244, 0.0646], ["Ni", "2i", 0.2369, 0.7343, 0.6805], ["Pu", "2i", 0.2948, 0.2573, 0.5608], ["S", "2i", 0.0005, 0.5003, 0.2978], ["S", "2i", 0.2464, 0.9313, 0.8498], ["S", "2i", 0.2721, 0.935, 0.4199], ["S", "2i", 0.4891, 0.517, 0.2713]], "relaxed_in": "r²SCAN", "starting_structure": "a calculated one from the Alexandria database"}, "values": {"electron_mass_mₑ": 5.2, "electron_masses_by_direction_mₑ": {"at 4° from b": 2.3, "at 7° from the normal to the ab plane": 11, "at 7° from the normal to the bc plane": 23}, "electron_density_of_states_mass_mₑ": 4.4, "effective_density_of_conduction_states_at_300_K_per_cm3": 2.3e+20, "distance_to_the_next_conduction_band_of_its_spin_eV": 0.0, "hole_mass_mₑ": 12, "hole_masses_by_direction_mₑ": {"at 16° from the normal to the bc plane": 7.5, "at 15° from b": 12, "at 5° from the normal to the ab plane": 42}, "hole_density_of_states_mass_mₑ": 11, "effective_density_of_valence_states_at_300_K_per_cm3": 9.5e+20, "distance_to_the_next_valence_band_of_its_spin_eV": 0.0}, "ground_state": {"method": "r²SCAN", "program": "dft", "energy_above_hull_meV_per_atom": 62, "magnetic_order": "antiferromagnetic"}, "notes_on_the_results": {"notes": ["The gap of these bands, 0.32 eV, is well under HSE06's, 0.76, so their edges may be other states than the real ones, or have other shapes.", "The real crystal may be a metal, without these band edges.", "The magnetic cell is twice as large as the crystal's primitive cell. That folds the bands, so the next band can be the same one, brought from another wavevector.", "The remaining notes are on the crystal's structure and ground state.", "The crystal's relaxation began in space group P2_1/m with 14 atoms in the primitive cell, and didn't keep that symmetry.", "The ground state's moments on plutonium are the spins alone, without the orbital moments that spin–orbit coupling brings. The real moments on plutonium, and their order, may be quite different, or they may vanish.", "The ground state's band edges weren't searched for again with spin–orbit coupling, so its gap with that may be too wide."], "on_the_method": {"known_error": "We have no test on magnets or on bands as narrow as its electrons' and holes', whose masses depend strongly on the functional, and whose real carriers often hop as small polarons."}}, "run_times": {"this_property": ["r²SCAN single point with band energies, 9 runs (28 atoms, 144 k-points, spin-polarised): from 8.8 min to 23 min (both of those: bands at 160 k-points) on 16 vCPUs, summing to 2.3 h.", "BoltzTraP2, band interpolation and Boltzmann transport (28 atoms, 26 bands, 451 irreducible k-points): 9 s on 4 vCPUs (AMD EPYC).", "Together these used 37 vCPU-hours."]}}